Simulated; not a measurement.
{"material": "amorphous SiO₂/largely crystalline HfO₂ with an oxide layer of 75% Sr and 25% Al", "family": "dipole layers between amorphous silica and largely crystalline hafnia", "design": {"dopant": "Al", "codopant": "Sr", "share": 75}, "added_cations_1e14_per_cm2": {"Al": 1.81, "Sr": 5.44}, "method": "Learned potentials made this structure. NEP89 quenched the two films, and PET-MAD relaxed them, and then, with every mass set to 25 u, melted the middle of the stack at 5000 K, held it at 3200 K for 4.5 ps, cooled it to 1400 K in 9 ps and then to 100 K, and relaxed it. r²SCAN at 500 eV (PAW, Γ point, dipole correction) then relaxed it for up to 12 steps, towards 0.12 eV/Å. Atoms tagged 0 stayed where the potentials put them, and those tagged 2 moved as one body. The undoped stacks' and crystalline oxides' values were calculated beforehand in the DFT code, with the same PAW files. A threshold shift is the vacuum step of a blank, which is the same stack with a layer of HfO₂, less this stack's.", "check_against_measurements": "This method missed its check: for six elements, differences between mean shifts were 0.32 V off, where 0.25 was allowed and predicting no change gives 0.44. That supports a large change's direction, and not its size. The other quantities are unchecked. Measured with Al alone, in other stacks: +40 mV for each 10¹⁴/cm² (Suarez-Segovia et al., IEEE Electron Device Letters), and +0.12 V for 0.56 nm of its oxide (Zheng et al., IEEE Transactions on Electron Devices, 2022). Measured with Sr alone, in other stacks: the most negative of five caps of unknown dose (Kirsch et al., Applied Physics Letters, 2008), whose shifts were 0.25 to 0.6 V in size (Sivasubramani et al., VLSI Symposium 2007).", "limits": "There is no silicon channel, gate metal or fixed charge, and the layer was put at the interface by hand. The potentials have no explicit long-range electrostatics. PET-MAD's energies favour large dipoles more than r²SCAN's do, so it probably exaggerates differences between layers. The slab's free faces can set its gap. The melt's height is fixed by an assumed volume for each oxide, which the added thickness mostly repeats.", "note": "This is one small glass. Its step scatters from glass to glass by 0.6 to 1.2 V, depending on the layer, so only the mean of many is a prediction. A state's shares are as the DFT code divides it among the atoms, and another division would give other shares.", "zero_of_the_shifts": "The blank only adds HfO₂ to HfO₂, which should shift nothing, yet its vacuum step lies 0.26 ± 0.05 V from that of the stack with no layer, for an unknown cause. So the zero of these shifts is unsure by about that much, and those from the blank were mostly more negative than the measured ones.", "threshold_shift_of_all_cells_V": {"mean": -0.864, "standard_error": 0.083, "cells": 128, "mean_from_the_stack_with_no_layer": -0.599}, "r2SCAN": {"vacuum_step_hafnia_less_silica_eV": -2.104, "slab_gap_eV": 3.258, "highest_filled_state_shares": {"Si": 0.05, "O": 0.93, "Hf": 0.0, "Sr": 0.01, "Al": 0.0}, "lowest_empty_state_shares": {"Si": 0.0, "O": 0.4, "Hf": 0.6, "Sr": 0.0, "Al": 0.0}, "threshold_shift_V": 0.631, "largest_force_left_eV_per_angstrom": 0.107, "dopants": {"Al": {"effective_coordination_number": 3.87, "oxygen_bond_angstrom": 1.767, "share_of_its_oxygens_on_Si": 0.29, "share_of_its_oxygens_on_Hf": 0.43}, "Sr": {"effective_coordination_number": 4.95, "oxygen_bond_angstrom": 2.513, "share_of_its_oxygens_on_Si": 0.45, "share_of_its_oxygens_on_Hf": 0.5}}, "Si_O_Si_bridges": 45, "oxygens_on_one_Si": 6, "O_O_bonds": 0}, "structure_from_the_learned_potentials": {"cell_angstrom": [10.5, 10.5, 29.0], "elements": "Si Si O O O O O Si O O Si O O O Si O O O Si O O Si Si O O O O Si O O O O Si O Si O Si O Si O O O O O Si O Si Si Si O O Si Si O O O O O O Si O O O O O Si O Si Si O Si O O O O Hf O Hf Hf Hf O O O O O O Hf Hf Hf O O O Hf Hf Hf O O O O O Hf O O O O Hf Hf O O Hf O Hf O O O Hf Hf O O O Hf Hf O O Hf O Hf Hf O Hf O Hf O O O O O O O O O O O O Sr Sr Al O O Sr O O Sr O O O Sr O Sr O Al", "tags": "00011101010000001100100100011011000111101101111110000000010110110001011022212212211211211212211211212222111122221212121212111122212211111111222211111111111111111", "positions_angstrom": [[7.484, 8.54, 6.236], [7.099, 0.85, 6.224], [1.597, 6.34, 5.893], [5.883, 9.345, 11.959], [5.364, 3.657, 11.811], [8.358, 9.804, 11.458], [4.735, 9.194, 8.902], [1.881, 9.006, 11.629], [6.748, 2.186, 5.358], [0.101, 0.905, 11.087], [2.865, 2.581, 6.361], [6.34, 3.605, 7.468], [8.898, 7.745, 6.282], [1.711, 3.65, 5.924], [1.023, 4.974, 6.535], [5.766, 0.5, 7.124], [4.851, 6.276, 11.352], [8.234, 5.106, 12.491], [5.43, 6.338, 5.999], [4.28, 2.982, 5.721], [6.874, 1.418, 11.964], [6.027, 9.98, 8.374], [9.657, 0.68, 8.055], [9.74, 3.237, 11.412], [5.428, 6.012, 7.614], [2.886, 7.628, 7.85], [1.308, 4.886, 8.137], [5.02, 4.83, 10.756], [1.678, 6.175, 10.424], [9.919, 5.189, 6.343], [6.652, 0.189, 9.68], [0.264, 5.614, 12.532], [6.574, 5.019, 8.251], [10.076, 2.051, 8.849], [5.82, 3.424, 5.928], [1.496, 3.112, 10.102], [6.815, 10.432, 11.303], [2.049, 2.292, 12.854], [1.776, 6.102, 12.071], [6.456, 7.503, 5.57], [3.492, 1.632, 10.584], [9.744, 5.404, 10.155], [7.07, 8.876, 7.784], [2.025, 7.693, 12.6], [5.855, 2.429, 12.703], [6.431, 4.922, 9.836], [9.604, 4.821, 11.688], [3.087, 1.344, 12.188], [9.785, 10.053, 10.755], [3.097, 2.569, 7.96], [2.08, 8.963, 5.764], [1.762, 10.338, 6.595], [2.645, 7.499, 6.246], [8.332, 1.097, 7.244], [2.472, 10.2, 8.038], [7.482, 9.965, 5.424], [10.321, 6.966, 8.294], [2.576, 8.742, 10.224], [4.007, 6.961, 5.556], [0.571, 5.855, 9.275], [2.621, 10.25, 12.335], [2.395, 1.121, 5.84], [9.544, 9.994, 9.149], [3.872, 4.196, 9.798], [0.201, 0.15, 6.924], [9.241, 6.435, 7.173], [7.943, 5.784, 7.864], [0.108, 2.354, 10.375], [3.154, 8.936, 8.772], [0.275, 8.937, 11.355], [3.01, 2.851, 9.575], [5.884, 4.93, 5.272], [5.623, 4.121, 21.712], [5.625, 7.621, 21.705], [8.15, 0.628, 21.906], [0.124, 7.661, 19.537], [8.147, 7.626, 21.903], [4.366, 0.621, 23.289], [5.599, 0.718, 19.509], [9.616, 4.124, 23.301], [2.896, 7.618, 21.896], [4.533, 1.493, 13.087], [2.885, 9.339, 15.952], [0.376, 0.634, 21.708], [1.92, 4.093, 18.152], [1.546, 5.916, 19.966], [4.368, 4.119, 23.295], [8.06, 2.472, 18.161], [2.58, 9.365, 17.807], [5.656, 2.373, 23.669], [9.549, 5.817, 20.014], [0.372, 4.121, 21.718], [9.616, 7.624, 23.29], [8.23, 5.806, 18.529], [0.398, 4.138, 19.56], [3.217, 2.367, 23.724], [1.561, 9.337, 20.036], [9.59, 2.2, 19.414], [0.408, 9.376, 23.652], [6.833, 0.869, 17.938], [1.784, 9.372, 22.185], [0.374, 7.62, 21.707], [2.9, 0.624, 21.899], [3.217, 9.369, 23.71], [9.37, 7.295, 17.938], [0.291, 0.554, 19.661], [5.584, 4.087, 19.655], [4.372, 2.55, 19.381], [8.466, 5.879, 23.723], [9.62, 0.625, 23.293], [5.627, 0.631, 21.71], [1.78, 2.371, 22.198], [9.514, 4.313, 17.925], [5.656, 9.372, 23.657], [3.886, 7.94, 18.523], [7.032, 5.874, 22.194], [2.803, 2.173, 18.133], [8.148, 4.124, 21.915], [3.001, 6.047, 16.136], [3.218, 5.874, 23.721], [5.558, 7.497, 19.442], [7.035, 9.376, 22.193], [1.549, 2.377, 20.083], [6.895, 4.139, 18.133], [7.023, 7.177, 15.63], [6.836, 2.359, 20.096], [4.365, 7.619, 23.284], [1.78, 5.868, 22.197], [8.469, 9.375, 23.721], [2.765, 6.062, 18.03], [0.407, 5.876, 23.669], [7.032, 2.375, 22.2], [3.992, 0.253, 18.406], [5.839, 8.67, 15.479], [6.356, 9.332, 19.897], [1.38, 0.64, 17.955], [6.817, 5.895, 20.099], [8.688, 8.056, 15.355], [6.729, 7.155, 17.789], [8.097, 5.055, 15.542], [8.468, 2.374, 23.728], [5.656, 5.873, 23.661], [0.408, 2.371, 23.672], [2.897, 4.12, 21.912], [4.044, 7.288, 14.077], [2.432, 3.746, 14.686], [7.276, 4.72, 13.97], [2.827, 5.36, 12.968], [4.414, 5.596, 19.158], [0.349, 6.895, 15.455], [1.378, 7.63, 17.887], [0.355, 4.551, 15.442], [8.262, 9.442, 17.343], [6.292, 6.203, 14.019], [9.571, 9.517, 19.369], [8.83, 2.327, 16.387], [4.721, 0.359, 15.427], [3.509, 2.284, 16.39], [6.945, 7.243, 11.613], [6.545, 3.119, 13.99], [9.421, 3.962, 16.09]]}, "structure_after_r2SCAN": {"cell_angstrom": [10.5, 10.5, 29.0], "elements": "Si Si O O O O O Si O O Si O O O Si O O O Si O O Si Si O O O O Si O O O O Si O Si O Si O Si O O O O O Si O Si Si Si O O Si Si O O O O O O Si O O O O O Si O Si Si O Si O O O O Hf O Hf Hf Hf O O O O O O Hf Hf Hf O O O Hf Hf Hf O O O O O Hf O O O O Hf Hf O O Hf O Hf O O O Hf Hf O O O Hf Hf O O Hf O Hf Hf O Hf O Hf O O O O O O O O O O O O Sr Sr Al O O Sr O O Sr O O O Sr O Sr O Al", "tags": "00011101010000001100100100011011000111101101111110000000010110110001011022212212211211211212211211212222111122221212121212111122212211111111222211111111111111111", "positions_angstrom": [[7.484, 8.54, 6.236], [7.099, 0.85, 6.224], [1.597, 6.34, 5.893], [5.959, 9.262, 11.978], [5.411, 3.644, 11.813], [8.406, 9.775, 11.442], [4.735, 9.194, 8.902], [1.889, 8.932, 11.628], [6.748, 2.186, 5.358], [0.201, 0.826, 11.022], [2.865, 2.581, 6.361], [6.34, 3.605, 7.468], [8.898, 7.745, 6.282], [1.711, 3.65, 5.924], [1.023, 4.974, 6.535], [5.766, 0.5, 7.124], [4.934, 6.28, 11.362], [8.267, 4.96, 12.373], [5.43, 6.338, 5.999], [4.28, 2.982, 5.721], [6.898, 1.357, 11.922], [6.027, 9.98, 8.374], [9.657, 0.68, 8.055], [9.824, 3.139, 11.428], [5.428, 6.012, 7.614], [2.886, 7.628, 7.85], [1.308, 4.886, 8.137], [5.049, 4.824, 10.765], [1.68, 6.191, 10.354], [9.919, 5.189, 6.343], [6.669, 0.156, 9.684], [0.279, 5.584, 12.45], [6.574, 5.019, 8.251], [10.076, 2.051, 8.849], [5.82, 3.424, 5.928], [1.535, 3.098, 10.078], [6.858, 10.363, 11.288], [2.031, 2.212, 12.707], [1.797, 6.034, 11.972], [6.456, 7.503, 5.57], [3.523, 1.562, 10.505], [9.762, 5.305, 10.093], [7.07, 8.876, 7.784], [2.039, 7.6, 12.577], [5.864, 2.357, 12.636], [6.448, 4.917, 9.836], [9.657, 4.723, 11.62], [3.089, 1.259, 12.094], [9.827, 10.004, 10.726], [3.097, 2.569, 7.96], [2.08, 8.963, 5.764], [1.762, 10.338, 6.595], [2.645, 7.499, 6.246], [8.332, 1.097, 7.244], [2.472, 10.2, 8.038], [7.482, 9.965, 5.424], [10.321, 6.966, 8.294], [2.576, 8.708, 10.217], [4.007, 6.961, 5.556], [0.564, 5.838, 9.239], [2.654, 10.168, 12.314], [2.395, 1.121, 5.84], [9.548, 9.968, 9.129], [3.902, 4.178, 9.819], [0.201, 0.15, 6.924], [9.241, 6.435, 7.173], [7.943, 5.784, 7.864], [0.18, 2.295, 10.356], [3.154, 8.936, 8.772], [0.283, 8.871, 11.356], [3.046, 2.831, 9.562], [5.884, 4.93, 5.272], [5.994, 3.707, 21.288], [5.996, 7.207, 21.281], [8.521, 0.214, 21.482], [0.484, 7.259, 19.112], [8.518, 7.212, 21.479], [4.737, 0.207, 22.865], [5.988, 0.32, 19.08], [9.987, 3.709, 22.877], [3.267, 7.204, 21.472], [4.532, 1.44, 12.976], [3.25, 8.936, 15.552], [0.747, 0.22, 21.284], [2.279, 3.697, 17.754], [1.91, 5.509, 19.569], [4.739, 3.705, 22.87], [8.42, 2.1, 17.693], [2.964, 8.958, 17.411], [6.027, 1.959, 23.245], [9.912, 5.431, 19.574], [0.743, 3.707, 21.294], [9.987, 7.21, 22.866], [8.593, 5.425, 18.08], [0.759, 3.738, 19.13], [3.588, 1.953, 23.3], [1.936, 8.931, 19.623], [9.957, 1.755, 18.931], [0.779, 8.962, 23.228], [7.182, 0.505, 17.486], [2.156, 8.958, 21.761], [0.745, 7.206, 21.283], [3.271, 0.21, 21.474], [3.588, 8.955, 23.286], [9.726, 6.926, 17.498], [0.655, 0.138, 19.244], [5.96, 3.684, 19.233], [4.751, 2.139, 18.993], [8.838, 5.465, 23.298], [9.991, 0.211, 22.868], [5.998, 0.217, 21.286], [2.152, 1.957, 21.774], [9.87, 3.906, 17.535], [6.027, 8.958, 23.232], [4.246, 7.547, 18.174], [7.403, 5.46, 21.77], [3.166, 1.757, 17.772], [8.519, 3.71, 21.491], [3.491, 5.683, 15.815], [3.589, 5.46, 23.296], [5.921, 7.095, 19.068], [7.406, 8.962, 21.769], [1.907, 1.96, 19.667], [7.243, 3.745, 17.706], [7.31, 6.954, 15.343], [7.227, 1.958, 19.67], [4.736, 7.204, 22.86], [2.151, 5.454, 21.773], [8.84, 8.961, 23.297], [3.148, 5.678, 17.67], [0.778, 5.462, 23.244], [7.403, 1.961, 21.776], [4.367, -0.142, 17.996], [6.224, 8.502, 15.316], [6.734, 8.941, 19.493], [1.753, 0.211, 17.542], [7.202, 5.481, 19.682], [8.982, 7.777, 14.92], [7.083, 6.797, 17.442], [8.374, 4.811, 15.32], [8.84, 1.96, 23.304], [6.027, 5.459, 23.237], [0.779, 1.957, 23.247], [3.268, 3.706, 21.488], [4.249, 7.122, 13.829], [2.785, 3.556, 14.491], [7.381, 4.497, 13.849], [2.87, 5.234, 12.772], [4.788, 5.201, 18.791], [0.624, 6.683, 15.051], [1.746, 7.234, 17.48], [0.663, 4.354, 15.108], [8.652, 9.142, 16.907], [6.411, 5.968, 13.878], [9.939, 9.104, 18.968], [9.136, 2.04, 15.895], [5.08, 0.076, 15.088], [3.851, 1.941, 16.044], [7.098, 7.153, 11.5], [6.566, 2.952, 13.96], [9.748, 3.681, 15.684]]}, "run_times": ["melt and quench of 2 cells with the learned potential PET-MAD, 64 runs (161 atoms): 2,512 to 5,317 s each on 4 vCPUs (AMD EPYC, Intel Xeon).", "r²SCAN relaxation, 128 runs (161 atoms): 124 to 1,238 s each on 16 vCPUs (AMD EPYC, Intel Xeon).", "HSE06 single point, 4 runs (161 atoms): 548 to 778 s each on 16 vCPUs (AMD EPYC, Intel Xeon)."]}